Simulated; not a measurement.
{"formula": "Ni5GeSe2", "space_group": "I4/mmm", "property": "plasma frequency and Fermi velocity", "method": {"name": "r²SCAN+rVV10", "program": "The DFT code and BoltzTraP2 26.3.1", "known_error": "In our tests on 28 metals, its plasma frequencies missed the measured ones by 13% in the median and were mostly too high, most of all in the magnets Fe and FeSn, at 1.7 and 2.6 times the measured."}, "notes": ["BoltzTraP2 interpolated the bands from 456 irreducible k-points. The sums over the Fermi surface are at 300 K, without spin–orbit coupling. The plasma frequency is Drude's, unscreened. All electrons are taken to have one mean free path λ, which isn't calculated. Correlations that make electrons heavier are left out.", "These are the figures of the magnetic order that is given, and can change much with that order."], "caution": "The crystal's structure or ground state is in some doubt; see the notes after the results.", "values": {"plasma_frequency_eV": 2.97, "rms_fermi_velocity_1e5_m_per_s": 3.44, "resistivity_times_mean_free_path_1e-16_ohm_m2": 20.7, "lowest_plasma_frequency_eV": 0.75, "highest_plasma_frequency_eV": 3.6, "resistivity_times_mean_free_path_along_best_axis_1e-16_ohm_m2": 14.2, "resistivity_times_mean_free_path_along_worst_axis_1e-16_ohm_m2": 231}, "structure": {"cell": {"a": 3.576, "c": 17.91}, "sites": [["Ni", "2a", 0, 0, 0], ["Ni", "8g", 0, 0.5, 0.0963], ["Ge", "2b", 0, 0, 0.5], ["Se", "4e", 0, 0, 0.1785]], "relaxed_in": "r²SCAN+rVV10", "starting_structure": "a calculated one from the Open Quantum Materials Database"}, "ground_state": {"method": "r²SCAN+rVV10", "program": "dft", "energy_above_hull_meV_per_atom": 0, "magnetic_order": "antiferromagnetic"}, "notes_on_the_results": {"notes": ["The plasma frequency is 3.60 eV in the ab plane and 0.75 along c, with a root mean square of 2.97. On their own k-mesh, these sums have 0.41 states per eV and atom at the Fermi level.", "The resistivity times λ is 14.2 × 10⁻¹⁶ Ω m² in the ab plane and 231 along c, with a harmonic mean of 20.7.", "The remaining notes are on the crystal's structure and ground state.", "DFT often gives a metal weak moments that the real one lacks, so this one's may not be real."]}, "run_times": {"this_property": ["r²SCAN+rVV10 single point with band energies, 5 runs (8 atoms, 800 k-points, spin-polarised): from 19 s (bands at 180 k-points) to 54 s (bands at 456 k-points) on 16 vCPUs (AMD EPYC), summing to 3.0 min.", "BoltzTraP2, band interpolation and Boltzmann transport, 3 runs (8 atoms, 12 bands): from 7 s (72 irreducible k-points) to 8 s (456 irreducible k-points) on 4 vCPUs (AMD EPYC), summing to 23 s.", "Together these used 49 vCPU-minutes."]}}